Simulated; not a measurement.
{"formula": "VMnNiPt", "space_group": "Pmmm", "property": "plasma frequency and Fermi velocity", "method": {"name": "r²SCAN", "program": "Our DFT code and BoltzTraP2 26.3.1", "known_error": "In our tests on 28 metals, its plasma frequencies missed the measured ones by 13% in the median and were mostly too high, most of all in the magnets Fe and FeSn, at 1.7 and 2.6 times the measured."}, "notes": ["BoltzTraP2 interpolated the bands from 629 irreducible k-points. The sums over the Fermi surface are at 300 K, without spin–orbit coupling. The plasma frequency is Drude's, unscreened. All electrons are taken to have one mean free path λ, which isn't calculated. Correlations that make electrons heavier are left out.", "These are the figures of the magnetic order that is given, and can change much with that order.", "The remaining notes are on the crystal's structure and ground state.", "r²SCAN can give a metal moments that are too large, or that the real one lacks, and can choose the wrong order."], "structure": {"cell": {"a": 3.73, "b": 3.722, "c": 3.786}, "sites": [["V", "1a", 0, 0, 0], ["Mn", "1f", 0.5, 0.5, 0], ["Ni", "1d", 0.5, 0, 0.5], ["Pt", "1g", 0, 0.5, 0.5]], "relaxed_in": "r²SCAN", "starting_structure": "a calculated one from the Alexandria database"}, "values": {"plasma_frequency_eV": 3.82, "rms_fermi_velocity_1e5_m_per_s": 3.89, "resistivity_times_mean_free_path_1e-16_ohm_m2": 15.1, "lowest_plasma_frequency_eV": 3.57, "highest_plasma_frequency_eV": 4.1, "resistivity_times_mean_free_path_along_best_axis_1e-16_ohm_m2": 14.1, "resistivity_times_mean_free_path_along_worst_axis_1e-16_ohm_m2": 17.1, "spin_polarisation_of_current_percent": -39}, "ground_state": {"method": "r²SCAN", "program": "our DFT code", "energy_above_hull_meV_per_atom": 3, "magnetic_order": "ferrimagnetic"}, "repeats": [{"of": "a sum over the Fermi surface", "report": ["Fermi surface at 300 K, on the structure that our DFT code relaxed, by BoltzTraP2 on VASP's bands in r²SCAN without spin–orbit coupling.", "The plasma frequency is 4.10 eV along c, 3.77 along b and 3.57 along a, with a root mean square of 3.82. The root-mean-square velocity is 3.89 × 10⁵ m/s.", "With one mean free path for all electrons, the resistivity times that path is 14.1 × 10⁻¹⁶ Ω m² along b, 14.5 along c and 17.1 along a, with a harmonic mean of 15.1.", "The mean plasma frequency is 2.12 eV for the majority spin and 3.18 eV for the minority spin, which add in squares. In this sum the two have 0.03 and 0.45 states per eV and atom, with root-mean-square velocities of 8.31 and 3.36 × 10⁵ m/s. With one relaxation time, the current's spin polarisation is 39%, in favour of the minority spin.", "Each run chooses its own uniform k-mesh, which here has 3,920 points, so part of any difference from another run may be the mesh's."], "run_times": {"this_calculation": ["BoltzTraP2, band interpolation and Boltzmann transport, 2 runs (4 atoms, 11 bands): 17 s (225 irreducible k-points) and 23 s (629 irreducible k-points) on 4 vCPUs (AMD EPYC)."]}}], "notes_on_the_results": {"notes": ["The plasma frequency is 4.10 eV along c, 3.77 along b and 3.57 along a, with a root mean square of 3.82.", "The resistivity times λ is 14.1 × 10⁻¹⁶ Ω m² along b, 14.4 along c and 17.1 along a, with a harmonic mean of 15.1.", "The mean plasma frequency is 2.11 eV for the majority spin and 3.18 eV for the minority spin, which add in squares. In these sums the two spins have 0.03 and 0.45 states per eV and atom, with root-mean-square velocities of 8.29 and 3.35 × 10⁵ m/s. With one relaxation time, the current's spin polarisation is 39%, in favour of the minority spin."]}, "run_times": {"this_property": ["Our DFT code, r²SCAN single point with band energies, 3 runs (4 atoms, 4,056 k-points, spin-polarised): from 14 s (bands at 225 k-points) to 18 s (bands at 629 k-points) on 16 vCPUs (AMD EPYC), summing to 49 s.", "BoltzTraP2, band interpolation and Boltzmann transport, 2 runs (4 atoms, 11 bands): 14 s (225 irreducible k-points) and 19 s (629 irreducible k-points) on 4 vCPUs (AMD EPYC).", "Together these used 15 vCPU-minutes."]}}